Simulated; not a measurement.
{"formula": "Co2VGe", "space_group": "P6_3/mmc", "property": "plasma frequency and Fermi velocity", "method": {"name": "r²SCAN", "program": "The DFT code and BoltzTraP2 26.3.1", "known_error": "In our tests on 28 metals, its plasma frequencies missed the measured ones by 13% in the median and were mostly too high, most of all in the magnets Fe and FeSn, at 1.7 and 2.6 times the measured."}, "notes": ["BoltzTraP2 interpolated the bands from 184 irreducible k-points. The sums over the Fermi surface are at 300 K, without spin–orbit coupling, averaged over magnetic domains. The plasma frequency is Drude's, unscreened. All electrons are taken to have one mean free path λ, which isn't calculated. Correlations that make electrons heavier are left out.", "These are the figures of the magnetic order that is given, and can change much with that order.", "The remaining notes are on the crystal's structure and ground state.", "r²SCAN puts the magnetic metals Cr, Fe and Co too low in energy beside many of their compounds, so one that has been made can seem unstable, most of all where that element is among its competing phases.", "r²SCAN can give a metal moments that are too large, or that the real one lacks, and can choose the wrong order."], "caution": "The crystal's structure or ground state is in some doubt; see the notes after the results.", "values": {"plasma_frequency_eV": 2.41, "rms_fermi_velocity_1e5_m_per_s": 2.48, "resistivity_times_mean_free_path_1e-16_ohm_m2": 22.6, "lowest_plasma_frequency_eV": 1.65, "highest_plasma_frequency_eV": 2.71, "resistivity_times_mean_free_path_along_best_axis_1e-16_ohm_m2": 17.4, "resistivity_times_mean_free_path_along_worst_axis_1e-16_ohm_m2": 55.7}, "structure": {"cell": {"a": 3.872, "c": 7.51}, "sites": [["Co", "4f", "1/3", "2/3", 0.5927], ["V", "2c", "1/3", "2/3", 0.25], ["Ge", "2a", 0, 0, 0]], "relaxed_in": "r²SCAN", "starting_structure": "a calculated one from the Open Quantum Materials Database"}, "ground_state": {"method": "r²SCAN", "program": "dft", "energy_above_hull_meV_per_atom": 163, "magnetic_order": "antiferromagnetic"}, "notes_on_the_results": {"notes": ["The plasma frequency is 2.71 eV in the ab plane and 1.65 along c, with a root mean square of 2.41. On their own k-mesh, these sums have 0.44 states per eV and atom at the Fermi level.", "The resistivity times λ is 17.4 × 10⁻¹⁶ Ω m² in the ab plane and 55.7 along c, with a harmonic mean of 22.6.", "The remaining notes are on the crystal's structure and ground state.", "Another structure of this formula, one from the Materials Project in space group Fm-3m, lies 125 meV per atom below the crystal.", "In its magnetic order, a distortion strains the crystal by up to 0.3% and shifts atoms by up to 0.03 Å, which is averaged out in the structure that is given."]}, "run_times": {"this_property": ["r²SCAN single point with band energies, 3 runs (16 atoms, 686 k-points, spin-polarised): from 57 s (bands at 184 k-points) to 2.7 min (bands at 320 k-points) on 16 vCPUs (Intel Xeon), summing to 5.0 min.", "BoltzTraP2, band interpolation and Boltzmann transport, 2 runs (16 atoms, 20 bands): 3 s (75 irreducible k-points) and 3 s (184 irreducible k-points) on 4 vCPUs (AMD EPYC).", "Together these used 80 vCPU-minutes."]}}